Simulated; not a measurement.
{"formula": "MgCdCr4O8", "space_group": "F-43m", "property": "Bader charges", "method": {"name": "r²SCAN+U (U = 1 eV on Cr), with Bader's analysis of the density", "program": "our DFT code", "known_error": "In our tests on over 100 crystals, our DFT code's and VASP's mean charges of an element differed by 0.01 e in the median, and by about 0.3 e at most, in perchlorates, where our DFT code's match a calculation with all the electrons."}, "notes": ["Sites are numbered by element in the order of the structure's list, and are given only where an element's atoms differ by 0.05 e or more.", "A Bader charge is not an oxidation state: in a salt it's usually smaller, and in an alloy it also counts how the atoms share the space.", "Our own script averages the atoms' charges, and gives any maximum of the density on a bond between two like atoms of a non-metal or metalloid to those atoms.", "The remaining notes are on the crystal's structure and ground state.", "In our tests on oxides, the gap in r²SCAN with a U missed measured ones by 0.5 eV on average, and was about as often too wide as too narrow.", "r²SCAN+U can choose the wrong magnetic order, or give one to a crystal that really has none."], "caution": "The crystal's structure or ground state is in some doubt; see the notes after the results.", "values": {"mean_charges_e": {"Mg": 1.75, "Cd": 1.29, "Cr": 1.85, "O": -1.31}, "charges_of_unlike_sites_e": {"O1": -1.24, "O2": -1.38}, "mean_basin_volumes_Å3": {"Mg": 5.4, "Cd": 15.9, "Cr": 7.8, "O": 12.6}}, "structure": {"cell": {"a": 8.493}, "sites": [["Mg", "4a", 0, 0, 0], ["Cd", "4c", 0.25, 0.25, 0.25], ["Cr", "16e", 0.6257, 0.6257, 0.6257], ["O", "16e", 0.3935, 0.3935, 0.3935], ["O", "16e", 0.8637, 0.8637, 0.8637]], "relaxed_in": "r²SCAN+U (U = 1 eV on Cr)", "starting_structure": "a calculated one, made by putting other elements into a structure from the Materials Project or the Crystallography Open Database and relaxing it with the learned potential PET-OMat"}, "ground_state": {"method": "r²SCAN+U", "program": "our DFT code", "energy_above_hull_meV_per_atom": 12, "magnetic_order": "antiferromagnetic"}, "notes_on_the_results": {"notes": ["The remaining notes are on the crystal's structure and ground state.", "In its magnetic order, a distortion strains the crystal by up to 0.4% and shifts atoms by up to 0.01 Å, which is averaged out in the structure that is given."]}, "run_times": {"this_property": ["Our DFT code, r²SCAN+U single point with Bader charges (28 atoms, 108 k-points, spin-polarised): 35 s on 16 vCPUs (AMD EPYC)."]}}